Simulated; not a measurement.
{"formula": "K3Na4Si3(BF4)F18", "space_group": "Imm2", "property": "second-order optical susceptibility", "method": {"name": "r²SCAN perturbation theory to third order, for the electrons at low frequency with the ions held", "program": "The DFT code, with our own scripts for the figures over directions", "known_error": "In our tests on 17 crystals with gaps over 1.5 eV in r²SCAN, a main entry was typically 15% from the one measured with infrared light and at worst 3 times it, in NaNO₂, and small entries were far rougher."}, "notes": ["The response has local fields but no excitons, and keeps r²SCAN's own gap, which is about 8.2 eV on its k-mesh, though a mesh can miss the band edges.", "d is half of χ⁽²⁾, in Voigt's notation with x, y and z along a, b and c. Symmetry, and Kleinman's at low frequency, gives the entries that aren't listed, and all change sign in the inverted crystal.", "A powder's d is Kurtz and Perry's root mean square over orientations, which ignores phase matching. The largest d is a size, without its sign.", "Miller's ratio is the powder's d over the cube of the mean linear susceptibility.", "The remaining notes are on the crystal's structure and ground state.", "The gap of a halide in r²SCAN is typically 25 to 35% too narrow, by our tests."], "caution": "Some of these results are doubtful; see the notes after them.", "values": {"powder_d_pm_per_V": 0.09, "largest_d_with_pump_and_harmonic_polarised_alike_pm_per_V": 0.12, "light_polarised_for_that_d": "at θ = 55° from z and φ = 0° from x", "d_pm_per_V": {"d31": 0.11, "d32": -0.1, "d33": 0.0}, "refractive_indices_for_light_polarised": {"along a": 1.349, "along b": 1.35, "along c": 1.347}, "miller_ratio_pm_per_V": 0.16}, "structure": {"cell": {"a": 5.515, "b": 17.056, "c": 9.086}, "sites": [["K", "2a", 0, 0, 0], ["K", "4d", 0, 0.3739, 0.161], ["Na", "4d", 0, 0.1423, 0.3403], ["Na", "4d", 0, 0.33, 0.5934], ["Si", "2b", 0, 0.5, 0.7377], ["Si", "4d", 0, 0.2133, 0.9262], ["B", "2a", 0, 0, 0.6304], ["F", "2b", 0, 0.5, 0.5505], ["F", "2b", 0, 0.5, 0.9209], ["F", "4c", 0.2077, 0, 0.7201], ["F", "4d", 0, 0.0678, 0.5442], ["F", "4d", 0, 0.2026, 0.1137], ["F", "4d", 0, 0.2252, 0.743], ["F", "8e", 0.2164, 0.4289, 0.7318], ["F", "8e", 0.2181, 0.2827, 0.9456], ["F", "8e", 0.2181, 0.1436, 0.9137]], "relaxed_in": "r²SCAN", "starting_structure": "a measured one from the Crystallography Open Database"}, "ground_state": {"method": "r²SCAN", "program": "dft", "energy_above_hull_meV_per_atom": 0, "magnetic_order": "none"}, "notes_on_the_results": {"notes": ["A polar vibration, at 8i cm⁻¹, is too near zero to tell whether the crystal would distort."]}, "run_times": {"this_property": ["r²SCAN DFPT Raman tensors and χ⁽²⁾ with their ground state (33 atoms, 9 k-points, 36-point k-mesh for the density and further k-points of its own for the field's response): 2.0 min on 16 vCPUs (Intel Xeon)."]}}